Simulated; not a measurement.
{"material": "YB₂ on InAlP₂(001)", "family": "metallic compounds on III–V and II–VI semiconductors", "design": {"semiconductor": "InAlP2", "face": "(001)", "contact": "YB2"}, "name": "YB₂ on InAlP₂(001)", "semiconductor": "InAlP2", "semiconductor_face": "(001)", "contact": "YB2", "contact_structure": "relaxed from COD 1510853", "contact_space_group": "P6/mmm", "spin": "none, so any magnetic order is left out", "terminating_element": null, "segregated_element": null, "method": "Periodic cells of alternating semiconductor and contact, each with two interfaces and its own orientation of the contact, which takes the strain. The learned potential PET-MAD chose each cell's endings and arrangement. Our DFT code then relaxed all but the semiconductor's middle in r²SCAN (PAW, 480 eV). A barrier joins r²SCAN's Fermi level to the bulk's HSE06 band edges through the electrostatic potential in that middle, with spin–orbit coupling in the valence edge. It and the interface energy are means of the cell's two interfaces. The interface energy is against the bulk semiconductor and the strained contact, whose strain energy is the learned potential's, at the chemical potentials given, which are in the middle of any range that is left free, and against the pure element for any added atoms. That with no reservoir has each cell at the potentials that favour it least, of those that the two crystals allow with the difference between the two mixed elements held as given. A relaxation has settled once its forces are under 0.12 eV/Å and the next step promises under 0.03 eV, or once they are under 0.35 eV/Å and two steps have gained under 0.03 eV.", "check_against_measurements": {"summary": "This method failed its comparison with measurements on such contacts. Against 47 published barriers of cleanly laid contacts on III–V crystals, nearly all pure metals and two on an antimony-covered face, it was 0.30 eV off (root mean square), and 0.19 eV too low on average. The difference between two contacts on one crystal was 0.22 eV off, which is worse than the 0.17 eV of predicting none, though the difference between two semiconductors under one metal did beat that. These compounds, the ordered alloys and interface energies are unchecked. So these values are this method's, and aren't known to be a real contact's.", "properties": {}}, "notes": ["with one cell, the barrier is that of the arrangement found, and another search could give a different one", "every interface is clean and at 0 K; the search lets the outer 3 to 4 Å of each crystal mix, which for a reactive metal can take up most or all of the contact, as that may be only 11 Å thick", "the search is short and can miss the lowest arrangement, and the barriers have no image lowering or band bending", "the k-mesh is shifted to leave out the zone's centre, so states at a band's very edge aren't sampled; a negative barrier means that the Fermi level lies in the band, and its size is rough", "VASP supplied the band edges' small steps from the k-mesh to the true extrema, and the spin–orbit shift", "the two mixed elements' chemical potentials differ as the energies of formation of InP and AlP do, or as nearly as the contact allows", "InAlP₂ is an ordered crystal, which stands for the alloy with equal parts"], "caution": "Some of these results are doubtful; see the notes after them.", "electron_barrier_eV": 1.19, "hole_barrier_eV": 1.04, "hse06_band_gap_eV": 2.23, "interface_energy_J_per_m2": 0.09, "interface_energy_with_no_reservoir_J_per_m2": 1.35, "values_are": "means over the cells", "cells_without_a_result": 0, "barrier_standard_error_eV": 0.14, "barrier_standard_error_is": "from the 0.14 eV by which such a contact's cells usually scatter", "chemical_potentials_against_the_elements_eV": {"In": -0.36, "Al": -1.1, "P": -0.36, "Y": -0.96, "B": -0.48}, "cells": [{"contact_face": "(0001)", "contact_strains_percent": [3.2, -0.7], "area_angstrom2": 48.3, "formula": "Al12B30In12P29Y21", "electron_barrier_eV": 1.19, "hole_barrier_eV": 1.04, "interface_energy_J_per_m2": 0.09, "k_mesh": [6, 4, 1], "largest_force_eV_per_angstrom": 0.103, "relaxation_settled": true, "thickest_mixed_layer_angstrom": 1.5, "contact_atoms": 51, "contact_atoms_over_3.6_angstrom_from_the_semiconductors": 40, "structure_from_the_learned_potential": {"lattice_angstrom": [[4.012, 4.012, 0.0], [-8.024, 4.012, 0.0], [0.363, 1.302, 39.404]], "species": ["B", "B", "B", "B", "B", "B", "B", "B", "B", "B", "Y", "Y", "Y", "Y", "Y", "P", "P", "P", "P", "In", "Y", "In", "In", "P", "P", "P", "Al", "Al", "Al", "P", "P", "P", "In", "In", "In", "P", "P", "P", "Al", "Al", "Al", "P", "P", "P", "In", "In", "In", "P", "P", "P", "Al", "Al", "Al", "P", "P", "P", "In", "In", "In", "P", "P", "P", "Al", "Al", "Al", "P", "P", "P", "P", "Y", "Y", "Y", "Y", "Y", "B", "B", "B", "B", "B", "B", "B", "B", "B", "B", "Y", "Y", "Y", "Y", "Y", "B", "B", "B", "B", "B", "B", "B", "B", "B", "B", "Y", "Y", "Y", "Y", "Y"], "cartesian_positions_angstrom": [[-5.424, 6.415, -16.037], [-4.123, 7.706, -16.035], [-0.629, 1.61, -16.022], [-2.501, 2.116, -16.014], [-6.239, 3.165, -16.013], [0.694, 2.929, -16.014], [-3.028, 3.998, -16.01], [-4.906, 4.498, -16.01], [-1.725, 5.317, -16.006], [0.19, 4.791, -15.99], [-6.771, 5.069, -14.293], [-4.351, 2.609, -14.143], [2.08, 4.272, -14.149], [-1.199, 3.47, -14.111], [-3.612, 5.845, -14.107], [1.98, 2.476, -11.977], [-2.189, 2.016, -11.935], [-1.775, 5.458, -11.933], [-3.324, 3.912, -11.87], [-7.704, 3.907, -11.596], [0.24, 4.142, -10.475], [-6.03, 5.422, -9.567], [-1.968, 6.54, -9.49], [-0.192, 2.109, -8.446], [-3.779, 1.973, -8.364], [-4.019, 5.985, -8.175], [-0.065, 0.1, -7.03], [0.005, 4.014, -7.007], [-3.945, 3.942, -6.957], [-6.03, 4.009, -5.738], [1.994, 4.025, -5.682], [-1.97, 4.003, -5.664], [-2.006, 6.018, -4.14], [-6.018, 6.018, -4.14], [-2.006, 2.006, -4.14], [0.0, 6.018, -2.588], [-4.012, 6.018, -2.588], [0.0, 2.006, -2.588], [-4.012, 4.012, -1.294], [0.0, 0.0, -1.294], [0.0, 4.012, -1.294], [-6.018, 4.012, 0.0], [2.006, 4.012, 0.0], [-2.006, 4.012, 0.0], [-2.006, 6.018, 1.552], [-6.018, 6.018, 1.552], [-2.006, 2.006, 1.552], [0.0, 6.018, 3.104], [-4.012, 6.018, 3.104], [0.0, 2.006, 3.104], [-4.012, 4.012, 4.398], [0.0, 0.0, 4.398], [0.0, 4.012, 4.398], [-6.019, 4.046, 5.698], [2.006, 4.004, 5.689], [-2.004, 3.964, 5.697], [-2.008, 6.011, 7.174], [-2.032, 1.956, 7.283], [2.026, 2.043, 7.284], [-0.004, 1.995, 8.826], [-3.947, 5.983, 8.799], [-0.068, 6.025, 8.802], [-7.635, 3.981, 10.048], [-0.395, 4.019, 10.053], [-4.017, 3.998, 10.181], [-5.841, 4.055, 11.618], [-2.195, 3.94, 11.622], [3.051, 3.852, 11.879], [0.958, 4.114, 11.884], [-4.018, 3.946, 13.729], [1.622, 2.252, 13.759], [-1.629, 1.65, 13.787], [-3.22, 7.114, 13.836], [-0.797, 4.788, 13.859], [-4.568, 5.789, 15.642], [0.241, 0.99, 15.645], [-0.235, 2.897, 15.651], [-3.461, 2.114, 15.652], [2.924, 3.7, 15.665], [-5.874, 4.468, 15.668], [-1.346, 6.632, 15.669], [-2.676, 5.282, 15.671], [1.088, 4.198, 15.671], [-2.162, 3.435, 15.677], [-4.015, 3.952, 17.602], [-0.8, 4.758, 17.603], [1.601, 2.343, 17.598], [-3.217, 7.158, 17.602], [-1.602, 1.548, 17.598], [-3.465, 2.089, 19.524], [-0.256, 2.893, 19.524], [-5.874, 4.493, 19.526], [-2.664, 5.296, 19.525], [2.951, 3.694, 19.524], [-2.149, 3.41, 19.525], [1.061, 4.21, 19.525], [-4.558, 5.813, 19.525], [-1.349, 6.618, 19.524], [0.257, 0.999, 19.524], [-4.013, 3.95, 21.458], [-0.802, 4.759, 21.455], [1.605, 2.346, 21.444], [-3.21, 7.158, 21.452], [-1.606, 1.551, 21.45]]}, "structure_relaxed_in_r2scan": {"lattice_angstrom": [[4.012, 4.012, 0.0], [-8.024, 4.012, 0.0], [0.376, 1.31, 39.374]], "species": ["B", "B", "B", "B", "B", "B", "B", "B", "B", "B", "Y", "Y", "Y", "Y", "Y", "P", "P", "P", "P", "In", "Y", "In", "In", "P", "P", "P", "Al", "Al", "Al", "P", "P", "P", "In", "In", "In", "P", "P", "P", "Al", "Al", "Al", "P", "P", "P", "In", "In", "In", "P", "P", "P", "Al", "Al", "Al", "P", "P", "P", "In", "In", "In", "P", "P", "P", "Al", "Al", "Al", "P", "P", "P", "P", "Y", "Y", "Y", "Y", "Y", "B", "B", "B", "B", "B", "B", "B", "B", "B", "B", "Y", "Y", "Y", "Y", "Y", "B", "B", "B", "B", "B", "B", "B", "B", "B", "B", "Y", "Y", "Y", "Y", "Y"], "cartesian_positions_angstrom": [[-5.442, 6.407, -16.019], [-4.138, 7.695, -15.999], [-0.654, 1.614, -15.99], [-2.518, 2.127, -15.995], [-6.262, 3.152, -15.974], [0.677, 2.929, -15.995], [-3.039, 3.989, -15.996], [-4.915, 4.489, -15.982], [-1.746, 5.308, -15.99], [0.17, 4.792, -15.982], [-6.792, 5.077, -14.273], [-4.372, 2.606, -14.15], [2.043, 4.263, -14.172], [-1.208, 3.466, -14.111], [-3.633, 5.844, -14.11], [1.938, 2.454, -11.968], [-2.21, 2.004, -11.956], [-1.81, 5.453, -11.913], [-3.354, 3.91, -11.887], [-7.827, 3.993, -11.562], [0.229, 4.144, -10.503], [-5.955, 5.429, -9.568], [-1.932, 6.564, -9.525], [-0.155, 2.086, -8.449], [-3.765, 1.966, -8.36], [-3.965, 6.001, -8.157], [-0.039, 0.11, -7.019], [0.011, 4.005, -7.014], [-3.932, 3.931, -6.962], [-6.012, 4.012, -5.73], [2.003, 4.023, -5.69], [-1.959, 4.002, -5.666], [-2.006, 6.018, -4.14], [-6.018, 6.018, -4.14], [-2.006, 2.006, -4.14], [0.0, 6.018, -2.588], [-4.012, 6.018, -2.588], [0.0, 2.006, -2.588], [-4.012, 4.012, -1.294], [0.0, 0.0, -1.294], [0.0, 4.012, -1.294], [-6.018, 4.012, 0.0], [2.006, 4.012, 0.0], [-2.006, 4.012, 0.0], [-2.006, 6.018, 1.552], [-6.018, 6.018, 1.552], [-2.006, 2.006, 1.552], [0.0, 6.018, 3.104], [-4.012, 6.018, 3.104], [0.0, 2.006, 3.104], [-4.012, 4.012, 4.398], [0.0, 0.0, 4.398], [0.0, 4.012, 4.398], [-6.02, 4.045, 5.701], [2.005, 4.006, 5.692], [-2.004, 3.968, 5.7], [-2.007, 6.01, 7.188], [-2.034, 1.957, 7.285], [2.029, 2.042, 7.287], [-0.005, 1.995, 8.829], [-3.948, 5.988, 8.814], [-0.067, 6.022, 8.817], [-7.644, 3.987, 10.064], [-0.389, 4.011, 10.068], [-4.018, 3.998, 10.199], [-5.847, 4.081, 11.624], [-2.189, 3.91, 11.626], [3.042, 3.809, 11.897], [0.965, 4.139, 11.901], [-4.016, 3.956, 13.747], [1.618, 2.254, 13.764], [-1.621, 1.657, 13.776], [-3.214, 7.135, 13.842], [-0.799, 4.785, 13.857], [-4.574, 5.789, 15.615], [0.236, 0.989, 15.629], [-0.234, 2.91, 15.629], [-3.454, 2.124, 15.622], [2.911, 3.713, 15.658], [-5.875, 4.466, 15.673], [-1.352, 6.635, 15.653], [-2.668, 5.29, 15.657], [1.1, 4.2, 15.659], [-2.158, 3.448, 15.675], [-4.017, 3.955, 17.599], [-0.796, 4.764, 17.606], [1.595, 2.342, 17.597], [-3.221, 7.157, 17.602], [-1.598, 1.557, 17.599], [-3.466, 2.096, 19.506], [-0.258, 2.9, 19.513], [-5.878, 4.497, 19.524], [-2.668, 5.298, 19.514], [2.948, 3.696, 19.515], [-2.156, 3.414, 19.519], [1.059, 4.213, 19.518], [-4.562, 5.813, 19.51], [-1.352, 6.621, 19.513], [0.258, 0.998, 19.51], [-4.018, 3.952, 21.438], [-0.802, 4.762, 21.428], [1.6, 2.347, 21.43], [-3.214, 7.157, 21.426], [-1.606, 1.554, 21.425]]}}], "notes_on_the_results": {"notes": ["in cell 1 the two interfaces together are rich in the semiconductor's anions, as the search could choose among a face's endings and add atoms; a real contact with fewer to draw on could have another barrier", "the search could add or remove atoms at the chemical potentials given, as if from a reservoir, and the interface energy includes what that gained; had the two crystals been their only source, with pure elements left over or the alloy's proportions shifted, the same cells would give 1.35 J/m², or less if those elements reacted in turn", "along (001) this ordered alloy is a stack of pure planes, and the search tried only three of each face's four endings, so which parent compound's layer meets the contact, and a surplus of up to a plane, may come from that limit or from only a slight preference"]}, "run_times": ["structure search with the learned potential PET-MAD, 2 runs (104 to 175 atoms): 469 to 671 s each on 16 vCPUs (AMD EPYC, Intel Xeon).", "r²SCAN relaxation in our DFT code (104 atoms): 69 s on 16 vCPUs (AMD EPYC).", "r²SCAN single point in our DFT code (104 atoms): 309 s on 16 vCPUs (AMD EPYC)."]}